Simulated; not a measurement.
{"formula": "Mn2(SO4)(OH)2", "space_group": "C2/c", "property": "band gap and magnetic moments under pressure", "method": {"name": "r²SCAN+U (U = 1.7 eV on Mn), from cells of slightly less and more volume with the shape and atoms relaxed, at 0 K", "program": "dft", "known_error": "In our tests of r²SCAN on nine mostly stiff crystals without moments, the gap's dE/d ln V was on average 1.0 eV from the measured one and its dE/dP 7 meV per GPa, though a soft crystal's error per GPa can be many times that, and those tests say nothing of a magnet's slopes."}, "notes": ["The remaining notes are on the crystal's structure and ground state.", "In our tests on oxides of divalent Mn or Ni, the gap in r²SCAN with a U was mostly too narrow, by up to 1.8 eV.", "r²SCAN+U can choose the wrong magnetic order, or give one to a crystal that really has none."], "caution": "Some of these results are doubtful; see the notes after them.", "values": {"gap_slope_with_pressure_meV_per_GPa": 1.2, "gap_slope_with_log_volume_eV": -0.1, "least_direct_gap_slope_with_log_volume_eV": -0.29, "log_moment_slope_with_log_volume": 0.07, "hydrostatic_bulk_modulus_GPa": 78.9}, "structure": {"cell": {"a": 11.275, "b": 7.486, "c": 6.138, "beta": 115.2}, "sites": [["Mn", "8f", 0.2509, 0.0975, 0.3187], ["H", "8f", 0.0921, 0.3619, 0.1959], ["S", "4e", 0, 0.8136, 0.25], ["O", "8f", 0.0482, 0.2981, 0.6066], ["O", "8f", 0.1092, 0.0712, 0.9149], ["O", "8f", 0.1855, 0.3668, 0.298]], "relaxed_in": "r²SCAN+U (U = 1.7 eV on Mn)", "starting_structure": "a measured one from the Crystallography Open Database"}, "ground_state": {"method": "r²SCAN+U", "program": "dft", "energy_above_hull_meV_per_atom": 0, "band_gap_eV": 3.77, "magnetic_order": "antiferromagnetic"}, "notes_on_the_results": {"notes": ["With 2% less and more volume (steps of 0.02 in ln V), and the shape and atoms relaxed, in the same magnetic order, the pressure changes by +1.65 and −1.50 GPa, which is a bulk modulus of 78.9 GPa. Each 1% of volume changes a by 0.30%, b by 0.34% and c by 0.42%, and the angles too.", "The r²SCAN+U gap changes by +2 meV when squeezed and by −2 meV when stretched, so dE/d ln V is −0.10 eV and dE/dP is 1.2 meV per GPa.", "The least direct gap changes by +6 meV when squeezed and by −6 meV when stretched, so its dE/d ln V is −0.29 eV and its dE/dP is 3.7 meV per GPa.", "The integral of the spin density's size, which is 0.89 μB per atom, changes by −0.13% when squeezed and by +0.13% when stretched, so d ln m/d ln V is 0.07.", "A slope of under 1 eV in the volume is within the method's error, so even its sign is unsure."]}, "run_times": {"this_property": ["r²SCAN+U relaxation in a fixed cell, 7 runs (44 atoms, 90 k-points, spin-polarised): from 37 s (2 steps) to 91 s (6 steps) on 16 vCPUs (AMD EPYC), summing to 7.5 min.", "r²SCAN+U single point with band energies, 3 runs (44 atoms, 90 k-points, bands at 29 k-points, spin-polarised): 37 to 60 s each on 16 vCPUs (AMD EPYC), summing to 2.6 min.", "Together these used 2.7 vCPU-hours."]}}